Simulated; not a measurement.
{"material": "amorphous SiO₂/largely crystalline HfO₂ with an oxide layer of 75% Y and 25% Ga", "family": "dipole layers between amorphous silica and largely crystalline hafnia", "design": {"dopant": "Ga", "codopant": "Y", "share": 75}, "added_cations_1e14_per_cm2": {"Ga": 1.81, "Y": 5.44}, "method": "Learned potentials made this structure. NEP89 quenched the two films, and PET-MAD relaxed them, and then, with every mass set to 25 u, melted the middle of the stack at 5000 K, held it at 3200 K for 4.5 ps, cooled it to 1400 K in 9 ps and then to 100 K, and relaxed it. r²SCAN at 500 eV (PAW, Γ point, dipole correction) then relaxed it for up to 12 steps, towards 0.12 eV/Å. Atoms tagged 0 stayed where the potentials put them, and those tagged 2 moved as one body. The undoped stacks' and crystalline oxides' values were calculated beforehand in the DFT code, with the same PAW files. A threshold shift is the vacuum step of a blank, which is the same stack with a layer of HfO₂, less this stack's.", "check_against_measurements": "This method missed its check: for six elements, differences between mean shifts were 0.32 V off, where 0.25 was allowed and predicting no change gives 0.44. That supports a large change's direction, and not its size. The other quantities are unchecked. No measured shift was compared for Ga. Measured with Y alone, in other stacks: −0.14 V for 0.1 nm of its oxide, and −0.22 V for 0.7 nm (Zheng et al., IEEE Transactions on Electron Devices, 2022).", "limits": "There is no silicon channel, gate metal or fixed charge, and the layer was put at the interface by hand. The potentials have no explicit long-range electrostatics. PET-MAD's energies favour large dipoles more than r²SCAN's do, so it probably exaggerates differences between layers. The slab's free faces can set its gap. The melt's height is fixed by an assumed volume for each oxide, which the added thickness mostly repeats.", "note": "This is one small glass. Its step scatters from glass to glass by 0.6 to 1.2 V, depending on the layer, so only the mean of many is a prediction. A state's shares are as the DFT code divides it among the atoms, and another division would give other shares.", "zero_of_the_shifts": "The blank only adds HfO₂ to HfO₂, which should shift nothing, yet its vacuum step lies 0.26 ± 0.05 V from that of the stack with no layer, for an unknown cause. So the zero of these shifts is unsure by about that much, and those from the blank were mostly more negative than the measured ones. This layer's mean shift is negative from the blank and positive from the stack with no layer, so the calculation doesn't show which way it moves a threshold.", "threshold_shift_of_all_cells_V": {"mean": -0.229, "standard_error": 0.067, "cells": 128, "mean_from_the_stack_with_no_layer": 0.036}, "r2SCAN": {"vacuum_step_hafnia_less_silica_eV": -1.169, "slab_gap_eV": 4.232, "highest_filled_state_shares": {"Si": 0.03, "O": 0.94, "Hf": 0.0, "Ga": 0.0, "Y": 0.03}, "lowest_empty_state_shares": {"Si": 0.0, "O": 0.39, "Hf": 0.61, "Ga": 0.0, "Y": 0.0}, "threshold_shift_V": -0.374, "largest_force_left_eV_per_angstrom": 0.087, "dopants": {"Ga": {"effective_coordination_number": 3.94, "oxygen_bond_angstrom": 1.852, "share_of_its_oxygens_on_Si": 0.38, "share_of_its_oxygens_on_Hf": 0.5}, "Y": {"effective_coordination_number": 5.04, "oxygen_bond_angstrom": 2.252, "share_of_its_oxygens_on_Si": 0.39, "share_of_its_oxygens_on_Hf": 0.52}}, "Si_O_Si_bridges": 43, "oxygens_on_one_Si": 10, "O_O_bonds": 0}, "structure_from_the_learned_potentials": {"cell_angstrom": [10.5, 10.5, 29.0], "elements": "Si O Si Si Si O O O O Si O O Si O O O O O Si O O Si O O Si Si O Si O Si O O O O Si O O Si O Si O O O Si Si O Si Si Si O Si O O O Si O O O O O O O O Si O O O O O Si O O Hf O Hf O O O O O O Hf O O O Hf Hf O Hf O O Hf Hf Hf O O Hf O Hf O O Hf Hf Hf O Hf O O O Hf O O Hf Hf Hf O O O O O O Hf O O Hf O O O O O O O O O O Hf O O Hf Hf O O O O Ga O Ga O Y Y Y Y O Y O O O Y O O O O O O", "tags": "00001001110001000001110011011001110110111000011011000011100110111100100022121212221221212222211121112112212222112212212112211122222111111211111111111111111111111111", "positions_angstrom": [[8.664, 9.329, 6.244], [10.185, 8.838, 6.183], [7.684, 6.596, 6.097], [7.259, 2.282, 8.523], [7.917, 8.491, 11.659], [2.057, 10.131, 6.165], [5.978, 1.662, 7.729], [2.454, 5.89, 11.298], [4.513, 6.761, 12.191], [2.749, 2.356, 9.147], [9.453, 3.037, 5.25], [3.985, 9.291, 7.64], [4.941, 5.082, 6.27], [10.024, 10.12, 10.041], [10.035, 4.465, 7.499], [1.264, 8.725, 8.229], [8.048, 9.364, 7.764], [1.68, 3.224, 8.296], [7.469, 8.053, 8.564], [3.826, 0.752, 11.904], [3.655, 7.244, 9.502], [3.371, 9.808, 11.349], [6.226, 5.941, 5.754], [8.746, 0.332, 5.634], [5.24, 4.263, 9.118], [3.937, 6.274, 10.758], [8.416, 2.32, 7.408], [8.816, 0.552, 10.73], [4.182, 3.078, 9.208], [5.539, 1.998, 6.184], [4.389, 0.881, 5.913], [0.33, 5.909, 12.532], [0.59, 7.692, 10.529], [7.977, 1.475, 9.72], [3.386, 0.126, 6.955], [2.177, 2.26, 10.652], [0.417, 5.088, 9.893], [2.026, 5.938, 6.118], [9.199, 8.204, 12.61], [5.783, 6.925, 13.233], [6.756, 3.708, 9.092], [6.88, 1.986, 5.261], [7.811, 8.13, 5.496], [4.512, 8.522, 8.942], [0.859, 4.606, 8.413], [9.405, 1.366, 12.011], [8.998, 1.85, 13.556], [1.22, 8.806, 6.607], [2.582, 1.804, 12.202], [5.015, 5.146, 10.433], [9.922, 4.499, 5.87], [8.8, 5.603, 5.475], [1.813, 5.718, 7.719], [5.887, 7.891, 8.423], [0.838, 6.15, 11.03], [10.041, 2.839, 14.259], [7.728, 10.064, 11.375], [4.932, 5.23, 7.874], [3.539, 5.602, 5.652], [2.057, 9.906, 10.365], [1.44, 0.932, 12.895], [0.9, 5.006, 5.354], [4.598, 9.391, 10.32], [0.813, 9.111, 9.742], [7.929, 7.872, 10.12], [6.631, 8.09, 12.536], [4.967, 3.49, 5.96], [1.839, 7.519, 5.865], [2.796, 8.862, 12.537], [8.409, 1.913, 5.837], [7.998, 6.759, 7.712], [3.024, 1.074, 8.198], [6.253, 5.261, 22.224], [7.365, 3.511, 21.933], [4.777, 0.036, 19.532], [10.086, 0.008, 21.736], [6.37, 0.114, 18.298], [7.695, 1.762, 23.747], [5.835, 3.497, 18.083], [4.886, 1.758, 23.699], [10.085, 3.504, 21.732], [3.589, 0.008, 23.322], [5.296, 3.641, 15.167], [2.117, 0.007, 21.93], [7.366, 0.013, 21.934], [2.185, 8.785, 18.322], [1.001, 1.758, 22.213], [3.123, 7.519, 16.943], [1.003, 8.758, 22.215], [2.445, 8.759, 23.745], [2.444, 1.761, 23.739], [8.841, 3.508, 23.32], [1.003, 5.257, 22.214], [4.569, 3.674, 19.59], [5.827, 7.324, 17.899], [0.264, 5.403, 16.026], [6.254, 8.762, 22.222], [8.481, 6.882, 18.363], [10.075, 7.103, 19.592], [6.01, 5.318, 20.062], [4.837, 0.011, 21.739], [4.747, 6.979, 19.657], [10.096, 3.298, 19.607], [8.84, 0.01, 23.322], [7.697, 5.259, 23.75], [2.234, 1.769, 17.673], [10.139, 1.759, 23.692], [4.887, 5.26, 23.698], [2.115, 7.008, 21.932], [6.251, 1.761, 22.223], [3.58, 1.874, 19.212], [3.542, 5.422, 19.228], [3.589, 7.007, 23.324], [3.587, 3.508, 23.322], [10.095, 0.002, 19.522], [10.084, 7.007, 21.732], [4.887, 8.758, 23.695], [3.543, 8.647, 19.776], [2.444, 5.258, 23.744], [8.78, 1.61, 19.674], [5.931, 1.825, 20.129], [8.843, 7.008, 23.323], [7.697, 8.764, 23.749], [0.302, 5.2, 20.012], [2.029, 5.694, 16.934], [2.793, 5.361, 15.068], [4.836, 7.009, 21.739], [10.139, 5.256, 23.689], [4.836, 3.508, 21.74], [2.116, 3.51, 21.927], [10.139, 8.754, 23.691], [7.537, 2.541, 13.584], [1.15, 0.015, 18.069], [4.914, 7.444, 14.51], [2.809, 3.83, 17.176], [7.502, 8.756, 18.439], [0.478, 2.821, 17.829], [7.365, 7.012, 21.939], [3.417, 3.381, 15.067], [7.236, 2.025, 18.449], [0.949, 7.114, 18.13], [2.801, 1.614, 15.834], [7.991, 1.79, 16.588], [9.047, 10.013, 17.741], [6.85, 4.049, 14.366], [9.123, 0.349, 14.396], [8.306, 0.044, 16.066], [7.956, 4.904, 15.669], [4.958, 8.677, 16.306], [0.368, 9.692, 13.25], [9.609, 3.492, 16.224], [2.622, 6.952, 13.59], [7.149, 9.104, 16.232], [7.062, 5.349, 17.67], [6.72, 5.634, 13.383], [8.855, 8.856, 19.936], [3.064, 3.035, 13.126], [9.724, 6.489, 14.261], [0.801, 1.709, 20.141], [6.078, 8.766, 20.064], [0.818, 7.934, 14.465], [8.509, 3.84, 18.405], [3.778, 10.095, 17.719], [0.852, 8.785, 20.047]]}, "structure_after_r2SCAN": {"cell_angstrom": [10.5, 10.5, 29.0], "elements": "Si O Si Si Si O O O O Si O O Si O O O O O Si O O Si O O Si Si O Si O Si O O O O Si O O Si O Si O O O Si Si O Si Si Si O Si O O O Si O O O O O O O O Si O O O O O Si O O Hf O Hf O O O O O O Hf O O O Hf Hf O Hf O O Hf Hf Hf O O Hf O Hf O O Hf Hf Hf O Hf O O O Hf O O Hf Hf Hf O O O O O O Hf O O Hf O O O O O O O O O O Hf O O Hf Hf O O O O Ga O Ga O Y Y Y Y O Y O O O Y O O O O O O", "tags": "00001001110001000001110011011001110110111000011011000011100110111100100022121212221221212222211121112112212222112212212112211122222111111211111111111111111111111111", "positions_angstrom": [[8.664, 9.329, 6.244], [10.185, 8.838, 6.183], [7.684, 6.596, 6.097], [7.259, 2.282, 8.523], [7.978, 8.576, 11.651], [2.057, 10.131, 6.165], [5.978, 1.662, 7.729], [2.486, 5.844, 11.225], [4.509, 6.904, 12.041], [2.768, 2.369, 9.13], [9.453, 3.037, 5.25], [3.985, 9.291, 7.64], [4.941, 5.082, 6.27], [10.051, 10.089, 9.895], [10.035, 4.465, 7.499], [1.264, 8.725, 8.229], [8.048, 9.364, 7.764], [1.68, 3.224, 8.296], [7.469, 8.053, 8.564], [3.917, 0.819, 11.83], [3.625, 7.253, 9.438], [3.424, 9.868, 11.336], [6.226, 5.941, 5.754], [8.746, 0.332, 5.634], [5.26, 4.262, 9.111], [3.938, 6.276, 10.678], [8.416, 2.32, 7.408], [8.93, 0.586, 10.596], [4.205, 3.078, 9.183], [5.539, 1.998, 6.184], [4.389, 0.881, 5.913], [0.436, 5.968, 12.545], [0.645, 7.704, 10.547], [7.929, 1.4, 9.663], [3.386, 0.126, 6.955], [2.206, 2.286, 10.632], [0.396, 5.106, 9.884], [2.026, 5.938, 6.118], [9.23, 8.202, 12.59], [5.824, 7.025, 13.017], [6.78, 3.714, 9.085], [6.88, 1.986, 5.261], [7.811, 8.13, 5.496], [4.512, 8.522, 8.942], [0.859, 4.606, 8.413], [9.692, 1.539, 11.643], [9.259, 2.023, 13.167], [1.22, 8.806, 6.607], [2.696, 1.891, 12.165], [5.036, 5.156, 10.415], [9.922, 4.499, 5.87], [8.8, 5.603, 5.475], [1.813, 5.718, 7.719], [5.887, 7.891, 8.423], [0.877, 6.145, 11.023], [10.271, 3.042, 13.849], [7.946, 10.17, 11.456], [4.932, 5.23, 7.874], [3.539, 5.602, 5.652], [2.033, 9.926, 10.436], [1.59, 1.036, 12.923], [0.9, 5.006, 5.354], [4.607, 9.41, 10.292], [0.847, 9.101, 9.725], [7.947, 7.958, 10.113], [6.606, 8.295, 12.436], [4.967, 3.49, 5.96], [1.839, 7.519, 5.865], [2.891, 8.954, 12.557], [8.409, 1.913, 5.837], [7.998, 6.759, 7.712], [3.024, 1.074, 8.198], [6.346, 5.401, 21.688], [7.458, 3.651, 21.397], [4.898, 0.187, 19.054], [10.179, 0.148, 21.2], [6.436, 0.229, 17.72], [7.788, 1.902, 23.211], [5.951, 3.62, 17.587], [4.979, 1.898, 23.163], [10.178, 3.644, 21.196], [3.682, 0.148, 22.786], [5.632, 3.81, 14.874], [2.21, 0.147, 21.394], [7.459, 0.153, 21.398], [2.285, 8.939, 17.875], [1.094, 1.898, 21.677], [3.293, 7.639, 16.607], [1.096, 8.898, 21.679], [2.537, 8.899, 23.209], [2.537, 1.901, 23.203], [8.934, 3.648, 22.784], [1.096, 5.397, 21.678], [4.559, 3.844, 18.954], [5.973, 7.489, 17.394], [0.511, 5.481, 15.8], [6.347, 8.902, 21.686], [8.601, 7.009, 17.811], [10.162, 7.24, 19.076], [6.035, 5.466, 19.486], [4.93, 0.151, 21.204], [4.857, 7.173, 19.131], [10.211, 3.434, 19.083], [8.933, 0.15, 22.786], [7.79, 5.399, 23.214], [2.389, 1.815, 17.343], [10.231, 1.899, 23.156], [4.98, 5.4, 23.162], [2.208, 7.148, 21.396], [6.343, 1.901, 21.687], [3.686, 1.931, 18.902], [3.528, 5.708, 18.744], [3.682, 7.147, 22.788], [3.68, 3.648, 22.787], [10.179, 0.132, 19.012], [10.177, 7.147, 21.196], [4.98, 8.898, 23.159], [3.648, 8.83, 19.328], [2.537, 5.398, 23.208], [8.901, 1.752, 19.143], [6.079, 1.928, 19.598], [8.936, 7.148, 22.787], [7.79, 8.904, 23.213], [0.44, 5.338, 19.463], [2.255, 5.771, 16.821], [3.039, 5.397, 14.989], [4.929, 7.149, 21.203], [10.232, 5.396, 23.153], [4.929, 3.648, 21.204], [2.209, 3.65, 21.391], [10.232, 8.894, 23.155], [7.79, 2.712, 13.122], [1.205, 0.13, 17.562], [5.005, 7.422, 14.352], [3.206, 3.859, 17.136], [7.617, 8.881, 17.921], [0.686, 2.992, 17.355], [7.458, 7.152, 21.403], [3.745, 3.508, 14.874], [7.342, 2.151, 17.944], [1.061, 7.288, 17.671], [3.057, 1.77, 15.536], [8.108, 1.948, 16.083], [9.14, 10.161, 17.246], [7.098, 4.198, 13.904], [9.332, 0.528, 13.996], [8.41, 0.198, 15.582], [8.211, 5.124, 15.188], [5.087, 8.916, 15.888], [0.549, 9.741, 13.024], [9.803, 3.631, 15.801], [2.67, 6.996, 13.559], [7.297, 9.214, 15.712], [7.143, 5.475, 17.15], [6.782, 5.756, 12.974], [8.947, 8.976, 19.425], [3.273, 3.159, 12.976], [9.805, 6.662, 14.229], [0.915, 1.834, 19.604], [6.199, 8.908, 19.542], [0.945, 8.102, 14.363], [8.615, 3.979, 17.902], [3.814, 10.297, 17.279], [0.94, 8.931, 19.544]]}, "run_times": ["melt and quench of 2 cells with the learned potential PET-MAD, 64 runs (164 atoms): 2,831 to 5,038 s each on 4 vCPUs (AMD EPYC, Intel Xeon).", "r²SCAN relaxation, 128 runs (164 atoms): 103 to 878 s each on 16 vCPUs (AMD EPYC, Intel Xeon).", "HSE06 single point, 4 runs (164 atoms): 434 to 702 s each on 16 vCPUs (AMD EPYC, Intel Xeon)."]}